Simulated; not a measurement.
{"step": "TiCpCl* → Ti(Cp)* + Cl*", "abbreviations": {"Cp": "cyclopentadienyl, C5H5"}, "face": "γ-TiAl(110)", "about": "Part of a network of reactions for the thermal atomic layer deposition of TiAl on itself. The slab was cut from the crystal at rev-vdW-DF2's lattice (a = 2.808, c = 4.064 Å), and is 8.4 Å thick, with its lowest 57% of atoms held and Al outermost. Its indices are those of the usual four-atom cell, whose a is √2 times that one. In rev-vdW-DF2 it had the lowest surface energy, by only 1 to 3%, of 8 endings of 5 low-index faces that aren't polar, each in its smallest cell, at chemical potentials midway between those of the film's equilibria with its two neighbouring solids. In rev-vdW-DF2's tests of this slab with Cl, CO and an adatom, a finer k-mesh than the energies' moved an energy of adsorption by up to 0.02 eV (1.3%), a wider cell (where the site was the same) by 0.02 eV (1.4%), and more held layers by 0.09 eV (6.0%), where the percentages are of those energies' mean size. The film is taken to be this form of the crystal, though it may grow in another, or be amorphous. The clean slab has no moment in rev-vdW-DF2, but r²SCAN+rVV10 has a magnetic state that is 5 meV an atom lower, which isn't used.", "method": "Plane-wave PAW DFT in our DFT code. rev-vdW-DF2 made the structures and vibrations, from starts that learned potentials proposed, and r²SCAN+rVV10, optB88-vdW and RPBE are single points on those structures. optB88-vdW is close kin to rev-vdW-DF2, so their agreement shows little, and RPBE has no dispersion, so it binds large fragments too weakly. A star marks what is adsorbed. Each fragment is alone in its cell on a clean face, where a film that grows is crowded and rough. Energies are electronic, with no zero-point energy unless they say so. The slab is Al48Ti36, with its lowest 48 atoms held, in a cell of 1.37 nm² by 25 Å, with a dipole correction. Its k-mesh is 2×2 shifted for structures and 3×3 for energies, which are extrapolated from a Gaussian smearing of 0.2 eV. Each energy had a search for lower electronic states. rev-vdW-DF2's also tested for a magnet, and the other methods have spin only where it found one. Wavenumbers are with the slab held still, so by the reduced mass the stretch of a bond to one of its atoms is too low, by up to about half where that atom is much the lighter. Reactants and products are each at their lowest found, and apart, from runs that aren't among those timed here. Atoms count as bonded within 1.22 times the sum of their covalent radii plus 0.1 Å, and hollows of different stacking aren't told apart.", "search": "The learned potential PET-MAD began 18 scans and 40 guesses with the bonds half made, and refined the lowest, which it also tried at 24 other places. Another learned potential climbed from 32 copies of the lowest tops. DFT tried 5 of the lowest paths, and a lower one may exist. Moves between sites and conformers are taken to be faster than the step. One calculator jumped between all these structures, which is the likely cause of any warning on its trajectory's energy.", "known_errors": ["Against 15 barriers of small molecules on Ru, Rh, Ir and NiAl, derived from measurements (three are those of functionals that match molecular beams, one of them RPBE), the mean absolute error was 0.41 eV (46% of the mean size) in rev-vdW-DF2, 0.50 (55%) in r²SCAN+rVV10, 0.35 (39%) in optB88-vdW and 0.16 (18%) in RPBE. On average rev-vdW-DF2 put the 7 from the gas 0.56 eV (77%) too low, the 5 splittings on the surface 0.29 eV (31%) too low and the 3 recombinations 0.28 eV (22%) too high. In rev-vdW-DF2, 29 differences between them of over 0.2 eV (0.87 on average) were 58% off, and 86% had the right sign. So rev-vdW-DF2 missed our pass mark (0.2 eV and 25%, with differences under 50% off and 85% right in sign). RPBE met it. Trends between faces are barely tested. No measured case had a halogen, a precursor or a large ligand, or was on Mo or a silicide.", "In all 26 whole reactions that were checked against tabulated enthalpies (of metal halides, carbonyls and RuO₄), all four methods put the way from the gaseous precursor to the film too far uphill, by a mean 1.6 to 1.9 eV a molecule (47% to 57% of the mean size). Their spread doesn't show this error, and how it's shared among the steps is unknown.", "A random 162 steps were searched again on PET-MAD alone, about three times as hard and from another seed. In rev-vdW-DF2 its top was over 0.1 eV lower (about 14% of a typical barrier) in 24, and that much higher in 11. Only 10 of the lower ones were converged saddles that lead to the products, and those were at most 0.5 eV lower.", "As a test of the program alone, VASP made r²SCAN+rVV10 single points on the same structures for 1099 steps of smaller fragments without spin. Its barriers differed from our DFT code's by a mean 0.004 eV (0.6% of their mean size), and by at most 0.03."], "outcome": "The top is a saddle that was converged on DFT's forces, with a negative curvature along its mode. DFT relaxations from its two sides gave the structures before and after it. Those could stop at 0.05 eV/Å, so either may be a shelf and no true minimum.", "top_above_the_reactants_eV": {"rev-vdW-DF2": 0.45, "r²SCAN+rVV10": 0.56, "optB88-vdW": 0.45, "RPBE": 0.43, "range": "0.13 eV, 28% of their mean size (0.11 eV without RPBE)"}, "reaction_energy_eV": {"rev-vdW-DF2": 0.23, "r²SCAN+rVV10": 0.34, "optB88-vdW": 0.22, "RPBE": 0.11, "range": "0.23 eV, 102% of their mean size (0.12 eV without RPBE)", "signs": "agree"}, "rates": {"about": "By transition-state theory, at kT/h over the highest in free energy of the top and the two sides, with no tunnelling, diffusion or count of equivalent paths. Where two fragments meet, a constant is per site, and is to be multiplied by both coverages. The adsorbate's atoms vibrate harmonically on a rigid slab, with imaginary modes and those under 50 cm⁻¹ raised to that, which understates the entropy of what is loosely bound.", "°C": [200, 300, 400], "forward": {"rev-vdW-DF2_zero_point_change_to_the_top_eV": -0.02, "rev-vdW-DF2_prefactor_over_the_top_at_300_°C_per_s": "9.0e+12", "log10_rate_constant_per_s": {"rev-vdW-DF2": [8.3, 9.1, 9.7], "r²SCAN+rVV10": [7.2, 8.2, 9.0], "optB88-vdW": [8.3, 9.1, 9.7], "RPBE": [8.6, 9.4, 9.9], "range": [1.4, 1.2, 0.9], "range_without_RPBE": [1.1, 0.9, 0.7]}}, "backward": {"rev-vdW-DF2_zero_point_change_to_the_top_eV": -0.01, "rev-vdW-DF2_prefactor_over_the_top_at_300_°C_per_s": "2.6e+12", "log10_rate_constant_per_s": {"rev-vdW-DF2": [10.2, 10.6, 10.9], "r²SCAN+rVV10": [10.3, 10.6, 10.9], "optB88-vdW": [10.0, 10.5, 10.8], "RPBE": [9.2, 9.7, 10.2], "range": [1.1, 0.9, 0.7], "range_without_RPBE": [0.3, 0.1, 0.1]}}}, "in_rev-vdW-DF2": {"apart": {"TiCpCl*": "Ti to 4 Al and 1 Ti; C to 1 Al; Cl to 1 Al", "Ti(Cp)*": "Ti to 4 Al and 1 Ti", "Cl*": "Cl to 2 Al"}, "along_the_path": {"before": {"eV_against_the_top_on_the_structures_mesh": -0.44, "parting_Ti1–Cl12_Å": 2.48, "bonded": "Ti to 4 Al and 1 Ti; C to 1 Al; Cl to 1 Al"}, "top": {"eV_against_the_top_on_the_structures_mesh": 0.0, "parting_Ti1–Cl12_Å": 3.38, "bonded": "Ti to 4 Al and 1 Ti; Cl to 2 Al"}, "after": {"eV_against_the_top_on_the_structures_mesh": -0.27, "parting_Ti1–Cl12_Å": 4.97, "bonded": "Ti to 4 Al and 1 Ti; Cl to 1 Al"}}, "at_the_top": {"bonds_to_the_slab_Å": {"Ti1–Ti(s)": [2.68], "Ti1–Al(s)": [2.79, 2.79, 2.83, 2.86], "Cl12–Al(s)": [2.45, 2.46]}, "own_bonds_Å": {"Ti1–C2": 2.35, "Ti1–C4": 2.36, "C2–C4": 1.42, "Ti1–C6": 2.37, "C4–C6": 1.43, "Ti1–C8": 2.39, "C6–C8": 1.43, "Ti1–C10": 2.37, "C2–C10": 1.42, "C8–C10": 1.42}, "bader_charge_e": -0.4, "bader_charges_e": {"Ti1": 1.02, "C2": -0.15, "C4": -0.16, "C6": -0.21, "C8": -0.14, "C10": -0.15, "Cl12": -0.87}, "work_function_eV": {"clean": 4.29, "with_it": 4.1}, "d_band_centre_of_the_bonded_atoms_when_clean_eV": 1.13, "moment_of_the_cell_μB": 0.59, "largest_move_of_a_slab_atom_Å": 0.13, "wavenumbers_cm-1": "66i 39 53 62 74 102 132 155 195 293 315 357 582 586 759 773 790 814 822 866 872 991 992 1043 1051 1104 1240 1339 1352 1406 1416 3087 3131 3140 3144 3155", "structure_Å": "Ti1 0.00 0.00 1.30; C2 0.00 0.38 3.62; H3 -0.36 1.33 3.99; C4 1.34 0.10 3.24; H5 2.19 0.77 3.34; C6 1.38 -1.25 2.77; H7 2.28 -1.82 2.55; C8 0.06 -1.79 2.88; H9 -0.24 -2.80 2.60; C10 -0.79 -0.78 3.40; H11 -1.85 -0.87 3.59; Cl12 -1.89 2.71 2.00; Ti(s) -0.02 -0.02 -1.38; Al(s) 2.06 1.40 0.05; Al(s) -2.19 1.32 0.01; Al(s) -2.12 -1.41 0.07; Al(s) 2.05 -1.40 0.01; Al(s) -2.10 4.21 0.05"}}, "doubts": ["Some of these results are doubtful; see the notes after them."], "notes_on_the_results": {"doubts": ["TiCpCl* has a moment, but r²SCAN+rVV10 would make the whole slab a magnet. So that method ran without spin, and its energy includes rev-vdW-DF2's change with spin, of -0.00 eV.", "TiCpCl* has a moment in RPBE that differs from rev-vdW-DF2's by over 2 μB, so that energy may include the slab's own magnetism.", "Ti(Cp)* has a moment, but r²SCAN+rVV10 would make the whole slab a magnet. So that method ran without spin, and its energy includes rev-vdW-DF2's change with spin, of -0.03 eV.", "The top has a moment, but r²SCAN+rVV10 would make the whole slab a magnet. So that method ran without spin, and its energy includes rev-vdW-DF2's change with spin, of -0.01 eV.", "The top has a moment in RPBE that differs from rev-vdW-DF2's by over 2 μB, so that energy may include the slab's own magnetism."]}, "run_times": ["a search for a fragment's poses with the learned potential PET-MAD (96 atoms): 1,018 s on 16 vCPUs (AMD EPYC).", "a search for a step's saddles with the learned potential PET-MAD (96 atoms): 1,520 s on 16 vCPUs (AMD EPYC).", "rev-vdW-DF2 search for a saddle and its ends in our DFT code, with the learned potential PET-MAD choosing the steps, 2 runs (96 atoms): 2,128 to 4,509 s each on 16 vCPUs (Intel Xeon).", "rev-vdW-DF2 relaxation of a slab in our DFT code (84 atoms): 24 s on 16 vCPUs (AMD EPYC).", "rev-vdW-DF2 single point on a slab in our DFT code, with a search for lower electronic states, 4 runs (84 to 96 atoms): 22 to 493 s each on 16 vCPUs (AMD EPYC).", "r²SCAN+rVV10 single point on a slab in our DFT code, with a search for lower electronic states, 2 runs (84 to 96 atoms): 85 to 156 s each on 16 vCPUs (AMD EPYC).", "optB88-vdW single point on a slab in our DFT code, with a search for lower electronic states, 2 runs (84 to 96 atoms): 35 to 325 s each on 16 vCPUs (AMD EPYC).", "RPBE single point on a slab in our DFT code, with a search for lower electronic states, 2 runs (84 to 96 atoms): 26 to 492 s each on 16 vCPUs (AMD EPYC).", "searches for saddles and their ends with a learned potential, and not DFT (96 atoms): 22 s on one shared H100.", "rev-vdW-DF2 force constants of an adsorbate by finite differences in our DFT code, 2 runs (96 atoms): 842 to 1,659 s each on 16 vCPUs (AMD EPYC, Intel Xeon)."]}